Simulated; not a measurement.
{"property": "adsorption energy", "adsorbate": "ZnMe2", "adsorbate_name": "dimethylzinc", "adsorbate_formula": "C2H6Zn", "surface": "bare CoSi₂(111), ending in a Si–Co–Si trilayer", "series": ["Adsorption of ZnMe2 on bare silicides and aluminides, changing the compound"], "definition": "The energy of the slab with one adsorbate, less those of the relaxed clean slab and the free adsorbate, so that a negative one means binding. It has no zero-point, thermal or spin–orbit term.", "method": "Plane-wave PAW DFT, with a dipole correction and Gaussian smearing of 0.2 eV, extrapolated to none. r²SCAN+rVV10 relaxed the slabs at a cutoff of 570 eV with a shifted 3×3 mesh. rev-vdW-DF2 and vdW-DF2 each relaxed the lowest structure and its references again, with no search of its own (so a looser form may be lower in it) and with the slab scaled to its own lattice, at 510 eV (570 for vdW-DF2). The free adsorbate is in a box, at Γ with 0.01 eV of smearing, relaxed from a conformer that the learned potential OrbMol chose. The DFT code's cutoffs are the middle of a smooth edge, and its single points have its search for lower electronic states. The slab's runs have no spin.", "slab": "The slab was cut from the bulk crystal, with 3 Si–Co–Si trilayers. The lowest is held at the bulk's places. Its cell has 54 Si and 27 Co, and one adsorbate on one side, which is 0.91 per nm².", "search": "The learned potential PET-MAD with D3 and another learned potential proposed poses from 240 starts and 48 further moves. DFT took a few steps in 17 trials, and went on to relax 9. The search was for the whole molecule, and didn't look for its reactions, whose products may lie much lower. Starts were put in contact, so a barrier may lie between the gas and a structure here.", "known_errors": "This sort of face wasn't checked against measurements. On others r²SCAN+rVV10 mostly bound small adsorbates too strongly, with mean errors of 23% for atoms, radicals and CO on bare metals, 31% for other molecules there and 41% on bare conducting compounds. Against the RPA on its own structures, on Cu, Ru, Mo and TiN, r²SCAN+rVV10 bound molecules more strongly by 0.42 eV on average (44%, in 38 cases), and atoms and radicals by 0.45 eV (12%, in 17). rev-vdW-DF2 did so by 21% and 13%. In 70 random cases, two searches that were at least as thorough as this one differed by over 0.05 eV in five (by up to 1.2 eV, or about 50%), and in a sixth only one of them found a minimum with the molecule whole. So a lower structure is missed in a few per cent or more. In 25 cases, 1.3 to 2 times the area moved the energy by 0.02 eV on average (1%), and 0.19 at most. On ten metallic faces two more held layers moved CO's and O's energies by 0.06 eV on average (2%), and by 0.13 at most.", "adsorption_energy_eV": {"r²SCAN+rVV10": -0.44, "rev-vdW-DF2": -0.37, "vdW-DF2": -0.34}, "agreement": "The 3 functionals agree on the sign. They span 0.10 eV, or 23% of r²SCAN+rVV10's value.", "lower_product_from_another_start": {"about": "So in r²SCAN+rVV10 the whole adsorbate is at best metastable. The barrier to this wasn't calculated and may be high, and other products may lie lower.", "binding": "It is split into CH3Zn (bonded to the surface's Co) and CH3 (bonded to the surface's Si). Within the adsorbate 1 Zn–C bond opened.", "energy_from_the_same_zero_eV": {"r²SCAN+rVV10": -2.43, "rev-vdW-DF2": -2.07, "vdW-DF2": -1.5}}, "in_r²SCAN+rVV10": {"geometry": {"about": "A bond here is a distance within 0.4 Å of the sum of two covalent radii, or 0.3 Å with H, and a partial one within about 0.7 Å.", "binding": "Its Zn is near enough to the surface's Si for a long or partial bond.", "bonds_to_the_surface": {"adsorbate Zn (which had bonds to 2 C) to surface Si": {"ang": [2.97], "bond_index_ICOBI": [0.07]}}, "height_of_its_lowest_Zn_over_the_outermost_Si_ang": 2.95, "its_most_changed_bonds_free_and_adsorbed_ang": {"Zn–C": [[1.914, 1.928], [1.914, 1.928]]}, "angles_free_and_adsorbed_deg": {"at its bonded Zn": [[180.0], [168.6]]}, "largest_move_in_the_slab_but_for_H_ang": {"Si": 0.02}, "shortest_distance_to_its_periodic_images_ang": 6.47}, "parts_of_the_energy_eV": {"straining_the_slab": 0.0, "straining_the_adsorbate": 0.04, "between_its_periodic_images_without_the_slab": 0.0, "joining_the_two_in_those_shapes": -0.48}, "rVV10's_term_within_the_whole_eV": -0.27, "bader_charges_e": {"net_on_the_adsorbate's_atoms": -0.03, "at_its_closest_bonds_before_and_after": {"adsorbate Zn (which had bonds to 2 C)": [0.8, 0.78], "surface Si": [0.41, 0.37]}}, "dipole_of_the_free_adsorbate_debye": 0.0, "work_function_clean_and_covered_eV": [5.33, 5.25], "other_relaxed_structures": [{"binding": "No atom of it is within bonding distance of the surface, and it has no ordinary hydrogen bond.", "energy_from_the_same_zero_eV": -0.41}], "structure": {"about": "In Å, from the slab's nearest atom, with z along the outward normal.", "cell_ang": [[11.259, 0.0, 0.0], [-5.629, 9.75, 0.0], [0.0, 0.0, 29.0]], "adsorbate": ["Zn 0.34 0.18 2.95", "C 1.30 -1.48 3.14", "H 2.15 -1.54 2.45", "H 0.65 -2.33 2.94", "H 1.69 -1.57 4.16", "C -0.63 1.84 3.13", "H -1.69 1.68 2.93", "H -0.53 2.21 4.16", "H -0.26 2.60 2.45"], "nearest_atoms_of_the_slab": ["Si 0.00 0.00 0.00", "Si 1.88 -3.25 -0.02", "Si -1.88 3.25 -0.02", "Si 3.75 0.00 0.00", "Si 1.88 3.25 0.00", "Co 3.75 -2.17 -0.67", "Co 0.00 4.33 -0.67", "Co -1.88 1.08 -0.68", "Co 0.00 -2.17 -0.67", "Si 1.88 -1.08 -1.45"]}}, "as_the_other_functionals_relaxed_it": {"rev-vdW-DF2": {"lattice_longer_by_percent": 0.8, "binding": "No atom of it is within bonding distance of the surface, and it has no ordinary hydrogen bond.", "distance_from_its_Zn_to_Si_ang": 3.12}, "vdW-DF2": {"lattice_longer_by_percent": 3.1, "binding": "No atom of it is within bonding distance of the surface, and it has no ordinary hydrogen bond.", "distance_from_its_Zn_to_Si_ang": 3.49}}, "orbital_levels_from_the_vacuum_eV": {"about": "An empty level within 1.2 eV of the vacuum is left out.", "r²SCAN+rVV10": {"free_adsorbate": {"highest_filled": -6.28}}}, "runs_below": "They are those on the slab with its adsorbate, and any that ran out of memory. The references' had like inputs, and are left out with their warnings. The first steps were stopped after six on purpose, which the DFT code can call a failure.", "run_times": ["relaxations with a learned potential, and not DFT (90 atoms): 38 s on one shared H100.", "search for poses with the learned potential PET-MAD-S 1.6.0 and D3 (90 atoms): 1,076 s on 16 vCPUs (Intel Xeon).", "r²SCAN+rVV10 first steps from several poses in the DFT code, 5 runs (90 atoms): 974 to 2,680 s each on 8 vCPUs (AMD EPYC, Intel Xeon).", "r²SCAN+rVV10 relaxation, 9 runs (90 atoms): 101 to 1,487 s each on 8 vCPUs (AMD EPYC).", "r²SCAN+rVV10 single point, 4 runs (90 atoms): 280 to 1,770 s each on 8 vCPUs (AMD EPYC, Intel Xeon).", "rev-vdW-DF2 relaxation, 2 runs (90 atoms): 363 to 503 s each on 8 vCPUs (AMD EPYC, Intel Xeon).", "rev-vdW-DF2 single point, 2 runs (90 atoms): 94 to 114 s each on 8 vCPUs (AMD EPYC, Intel Xeon).", "vdW-DF2 relaxation, 2 runs (90 atoms): 618 to 1,330 s each on 8 vCPUs (AMD EPYC, Intel Xeon).", "vdW-DF2 single point, 2 runs (90 atoms): 117 to 157 s each on 8 vCPUs (AMD EPYC)."]}